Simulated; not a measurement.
{"material": "amorphous Sr₀.₉Ta₀.₁O₁.₁₅ on 4H-SiC", "family": "amorphous insulators on GaN and silicon carbide", "design": {"channel": "4H-SiC", "host": "Sr", "guest": "Ta", "share": 0.1, "nitrogen": 0}, "what": "one periodic stack of amorphous Sr₀.₉Ta₀.₁O₁.₁₅ and 4H-SiC(0001), with two interfaces", "formula": "Sr39Ta4C120H24O61Si120", "method": "Quenched from the melt with the learned potential PET-MAD, and partly relaxed in r²SCAN with the channel's inner planes held. The barriers use this stack's line-up, HSE06 edges for the channel, and dielectric-dependent PBE0 edges for the vibrating glass. The channel is two mirrored halves, whose backs are capped with hydrogen and face each other across a gap.", "check_against_measurements": {"summary": "Barriers for holes were compared with 18 photoemission values from three groups, mostly of simple oxides on GaN. A change of insulator within one group's values was 0.63 eV off, against 1.03 eV for predicting no change, but among the metal oxides alone it was hardly better than predicting no change. Barriers for electrons failed the same check (1.6 eV off, no better than no change), and oxynitrides, the interface's own dipole and the other properties are unchecked.", "properties": {"barrier for holes": {"bar": "missed, with an error in a change of 0.63 eV, where 0.5 was allowed and predicting no change gives 1.03", "least_change_taken_as_resolved": "0.65 eV"}}, "failed": {"barrier for electrons": "an error in a change of 1.63 eV, against a bar of 0.50 and 1.60 for predicting no change"}}, "known_limit": "Against 12 measured cases on GaN and SiC, ten of this method's conduction edges were within about 0.8 eV, as often high as low. MgO's was about 3 eV too low, and that of an oxide of Al and Ti 1.5 eV too high. So a change in the barrier for electrons between insulators was no better than predicting none.", "caveats": ["By our own rule, a cell is partly crystallised if its cations' strongest Bragg peak is over half a perfect crystal's. Glassy ones have 0.15 to 0.4 of it, and some lie between.", "The hybrid's gaps of these glasses can miss those of real films by about 2 eV either way. Silica's is 9.9 eV against a measured 8.9 (Afanas'ev and Stesmans, 2000), and MgO's barriers on GaN are 2.3 eV for holes and 0.1 for electrons, against a measured 1.2 and 2.8 (Supardan and colleagues, 2019)."], "quench_ps": 13.8, "partly_crystallised": false, "strongest_bragg_peak_of_the_cations": 0.282, "barriers_ev": {"electrons": -0.445, "holes": 1.698}, "r2scan_gap_at_one_k_point_ev": 1.575, "largest_force_left_ev_angstrom": 0.264, "structure_from_learned_potential": {"lattice_angstrom": [[9.228, 5.328, 0.0], [-9.228, 5.328, 0.0], [0.0, 0.0, 49.436]], "sites_fractional": [["Si", 0.0001, 0.5084, 0.555], ["Si", 0.1664, 0.8367, 0.5457], ["Si", 0.0019, 0.0048, 0.5564], ["Si", 0.1699, 0.3364, 0.5459], ["Si", 0.3335, 0.6675, 0.5552], ["Si", 0.335, 0.1697, 0.5572], ["Si", 0.5058, 0.5008, 0.556], ["Si", 0.6668, 0.8366, 0.5567], ["Si", 0.498, 0.9978, 0.5554], ["Si", 0.669, 0.3326, 0.5567], ["Si", 0.832, 0.6653, 0.5562], ["Si", 0.8411, 0.1716, 0.5558], ["C", 0.1686, 0.6696, 0.5409], ["C", 0.3342, 0.0046, 0.5416], ["C", 0.1688, 0.168, 0.5419], ["C", 0.3381, 0.5034, 0.5417], ["C", 0.499, 0.8325, 0.5421], ["C", 0.5011, 0.3322, 0.5427], ["C", 0.6683, 0.6696, 0.5425], ["C", 0.8358, 0.0024, 0.5425], ["C", 0.6687, 0.1657, 0.5429], ["C", 0.8325, 0.5005, 0.5419], ["C", 0.9982, 0.8354, 0.542], ["C", 0.0039, 0.341, 0.5414], ["Si", 0.167, 0.6666, 0.5025], ["Si", 0.3349, 0.0021, 0.5029], ["Si", 0.1671, 0.1662, 0.503], ["Si", 0.3356, 0.5016, 0.5029], ["Si", 0.5006, 0.8335, 0.504], ["Si", 0.5008, 0.3333, 0.5044], ["Si", 0.667, 0.6669, 0.5043], ["Si", 0.8329, 0.9999, 0.5043], ["Si", 0.667, 0.1661, 0.5044], ["Si", 0.832, 0.4996, 0.504], ["Si", 0.9979, 0.8332, 0.503], ["Si", 0.9991, 0.3342, 0.5028], ["C", 0.1667, 0.5, 0.4908], ["C", 0.3333, 0.8333, 0.4908], ["C", 0.1667, 1.0, 0.4908], ["C", 0.3333, 0.3333, 0.4908], ["C", 0.5, 0.6667, 0.4908], ["C", 0.5, 0.1667, 0.4908], ["C", 0.6667, 0.5, 0.4908], ["C", 0.8333, 0.8333, 0.4908], ["C", 0.6667, 1.0, 0.4908], ["C", 0.8333, 0.3333, 0.4908], ["C", 0.0, 0.6667, 0.4908], ["C", 0.0, 0.1667, 0.4908], ["Si", 0.1667, 0.5, 0.4525], ["Si", 0.3333, 0.8333, 0.4525], ["Si", 0.1667, 1.0, 0.4525], ["Si", 0.3333, 0.3333, 0.4525], ["Si", 0.5, 0.6667, 0.4525], ["Si", 0.5, 0.1667, 0.4525], ["Si", 0.6667, 0.5, 0.4525], ["Si", 0.8333, 0.8333, 0.4525], ["Si", 0.6667, 1.0, 0.4525], ["Si", 0.8333, 0.3333, 0.4525], ["Si", 0.0, 0.6667, 0.4525], ["Si", 0.0, 0.1667, 0.4525], ["C", 0.1667, 0.6667, 0.4397], ["C", 0.3333, 0.0, 0.4397], ["C", 0.1667, 0.1667, 0.4397], ["C", 0.3333, 0.5, 0.4397], ["C", 0.5, 0.8333, 0.4397], ["C", 0.5, 0.3333, 0.4397], ["C", 0.6667, 0.6667, 0.4397], ["C", 0.8333, 0.0, 0.4397], ["C", 0.6667, 0.1667, 0.4397], ["C", 0.8333, 0.5, 0.4397], ["C", 0.0, 0.8333, 0.4397], ["C", 0.0, 0.3333, 0.4397], ["Si", 0.1667, 0.6667, 0.4015], ["Si", 0.3333, 0.0, 0.4015], ["Si", 0.1667, 0.1667, 0.4015], ["Si", 0.3333, 0.5, 0.4015], ["Si", 0.5, 0.8333, 0.4015], ["Si", 0.5, 0.3333, 0.4015], ["Si", 0.6667, 0.6667, 0.4015], ["Si", 0.8333, 0.0, 0.4015], ["Si", 0.6667, 0.1667, 0.4015], ["Si", 0.8333, 0.5, 0.4015], ["Si", 0.0, 0.8333, 0.4015], ["Si", 0.0, 0.3333, 0.4015], ["C", 1.0, 0.5, 0.3889], ["C", 0.1667, 0.8333, 0.3889], ["C", 0.0, 0.0, 0.3889], ["C", 0.1667, 0.3333, 0.3889], ["C", 0.3333, 0.6667, 0.3889], ["C", 0.3333, 0.1667, 0.3889], ["C", 0.5, 0.5, 0.3889], ["C", 0.6667, 0.8333, 0.3889], ["C", 0.5, 1.0, 0.3889], ["C", 0.6667, 0.3333, 0.3889], ["C", 0.8333, 0.6667, 0.3889], ["C", 0.8333, 0.1667, 0.3889], ["Si", 1.0, 0.5, 0.3506], ["Si", 0.1667, 0.8333, 0.3506], ["Si", 0.0, 0.0, 0.3506], ["Si", 0.1667, 0.3333, 0.3506], ["Si", 0.3333, 0.6667, 0.3506], ["Si", 0.3333, 0.1667, 0.3506], ["Si", 0.5, 0.5, 0.3506], ["Si", 0.6667, 0.8333, 0.3506], ["Si", 0.5, 1.0, 0.3506], ["Si", 0.6667, 0.3333, 0.3506], ["Si", 0.8333, 0.6667, 0.3506], ["Si", 0.8333, 0.1667, 0.3506], ["C", 0.1667, 0.6667, 0.3379], ["C", 0.3333, 0.0, 0.3379], ["C", 0.1667, 0.1667, 0.3379], ["C", 0.3333, 0.5, 0.3379], ["C", 0.5, 0.8333, 0.3379], ["C", 0.5, 0.3333, 0.3379], ["C", 0.6667, 0.6667, 0.3379], ["C", 0.8333, 0.0, 0.3379], ["C", 0.6667, 0.1667, 0.3379], ["C", 0.8333, 0.5, 0.3379], ["C", 0.0, 0.8333, 0.3379], ["C", 0.0, 0.3333, 0.3379], ["H", 0.1667, 0.6667, 0.3162], ["H", 0.3333, 0.0, 0.3162], ["H", 0.1667, 0.1667, 0.3162], ["H", 0.3333, 0.5, 0.3162], ["H", 0.5, 0.8333, 0.3162], ["H", 0.5, 0.3333, 0.3162], ["H", 0.6667, 0.6667, 0.3162], ["H", 0.8333, 0.0, 0.3162], ["H", 0.6667, 0.1667, 0.3162], ["H", 0.8333, 0.5, 0.3162], ["H", 0.0, 0.8333, 0.3162], ["H", 0.0, 0.3333, 0.3162], ["Si", 0.0006, 0.5003, 0.0093], ["Si", 0.1643, 0.8308, 0.9991], ["Si", 0.0006, 0.0007, 0.9976], ["Si", 0.1694, 0.3406, 0.9998], ["Si", 0.3364, 0.6683, 0.0005], ["Si", 0.3348, 0.1725, 0.9981], ["Si", 0.4962, 0.5033, 0.999], ["Si", 0.6659, 0.837, 0.9991], ["Si", 0.4989, 0.0056, 0.9983], ["Si", 0.6678, 0.3355, 0.998], ["Si", 0.8322, 0.6693, 0.9987], ["Si", 0.8326, 0.1697, 0.9989], ["C", 0.1689, 0.6677, 0.0135], ["C", 0.3306, 0.0016, 0.0117], ["C", 0.1661, 0.1703, 0.0113], ["C", 0.333, 0.5024, 0.0137], ["C", 0.4992, 0.8376, 0.0124], ["C", 0.5024, 0.3378, 0.0117], ["C", 0.6655, 0.6683, 0.012], ["C", 0.8351, 0.0034, 0.0117], ["C", 0.6669, 0.1699, 0.0121], ["C", 0.8334, 0.5021, 0.0127], ["C", 0.9993, 0.8344, 0.012], ["C", 0.0004, 0.333, 0.0136], ["Si", 0.1682, 0.6681, 0.052], ["Si", 0.3329, 0.0008, 0.0501], ["Si", 0.1667, 0.1669, 0.05], ["Si", 0.334, 0.5002, 0.0512], ["Si", 0.5003, 0.8345, 0.0505], ["Si", 0.5002, 0.3337, 0.0501], ["Si", 0.6665, 0.6672, 0.0503], ["Si", 0.8335, 0.0002, 0.0501], ["Si", 0.6659, 0.1665, 0.0503], ["Si", 0.8319, 0.5002, 0.0516], ["Si", 0.9998, 0.8345, 0.0503], ["Si", 0.0, 0.3318, 0.0519], ["C", 0.1667, 0.5, 0.0636], ["C", 0.3333, 0.8333, 0.0636], ["C", 0.1667, 1.0, 0.0636], ["C", 0.3333, 0.3333, 0.0636], ["C", 0.5, 0.6667, 0.0636], ["C", 0.5, 0.1667, 0.0636], ["C", 0.6667, 0.5, 0.0636], ["C", 0.8333, 0.8333, 0.0636], ["C", 0.6667, 1.0, 0.0636], ["C", 0.8333, 0.3333, 0.0636], ["C", 0.0, 0.6667, 0.0636], ["C", 0.0, 0.1667, 0.0636], ["Si", 0.1667, 0.5, 0.1019], ["Si", 0.3333, 0.8333, 0.1019], ["Si", 0.1667, 1.0, 0.1019], ["Si", 0.3333, 0.3333, 0.1019], ["Si", 0.5, 0.6667, 0.1019], ["Si", 0.5, 0.1667, 0.1019], ["Si", 0.6667, 0.5, 0.1019], ["Si", 0.8333, 0.8333, 0.1019], ["Si", 0.6667, 1.0, 0.1019], ["Si", 0.8333, 0.3333, 0.1019], ["Si", 0.0, 0.6667, 0.1019], ["Si", 0.0, 0.1667, 0.1019], ["C", 0.1667, 0.6667, 0.1146], ["C", 0.3333, 0.0, 0.1146], ["C", 0.1667, 0.1667, 0.1146], ["C", 0.3333, 0.5, 0.1146], ["C", 0.5, 0.8333, 0.1146], ["C", 0.5, 0.3333, 0.1146], ["C", 0.6667, 0.6667, 0.1146], ["C", 0.8333, 0.0, 0.1146], ["C", 0.6667, 0.1667, 0.1146], ["C", 0.8333, 0.5, 0.1146], ["C", 0.0, 0.8333, 0.1146], ["C", 0.0, 0.3333, 0.1146], ["Si", 0.1667, 0.6667, 0.1528], ["Si", 0.3333, 0.0, 0.1528], ["Si", 0.1667, 0.1667, 0.1528], ["Si", 0.3333, 0.5, 0.1528], ["Si", 0.5, 0.8333, 0.1528], ["Si", 0.5, 0.3333, 0.1528], ["Si", 0.6667, 0.6667, 0.1528], ["Si", 0.8333, 0.0, 0.1528], ["Si", 0.6667, 0.1667, 0.1528], ["Si", 0.8333, 0.5, 0.1528], ["Si", 0.0, 0.8333, 0.1528], ["Si", 0.0, 0.3333, 0.1528], ["C", 1.0, 0.5, 0.1654], ["C", 0.1667, 0.8333, 0.1654], ["C", 0.0, 0.0, 0.1654], ["C", 0.1667, 0.3333, 0.1654], ["C", 0.3333, 0.6667, 0.1654], ["C", 0.3333, 0.1667, 0.1654], ["C", 0.5, 0.5, 0.1654], ["C", 0.6667, 0.8333, 0.1654], ["C", 0.5, 1.0, 0.1654], ["C", 0.6667, 0.3333, 0.1654], ["C", 0.8333, 0.6667, 0.1654], ["C", 0.8333, 0.1667, 0.1654], ["Si", 1.0, 0.5, 0.2037], ["Si", 0.1667, 0.8333, 0.2037], ["Si", 0.0, 0.0, 0.2037], ["Si", 0.1667, 0.3333, 0.2037], ["Si", 0.3333, 0.6667, 0.2037], ["Si", 0.3333, 0.1667, 0.2037], ["Si", 0.5, 0.5, 0.2037], ["Si", 0.6667, 0.8333, 0.2037], ["Si", 0.5, 1.0, 0.2037], ["Si", 0.6667, 0.3333, 0.2037], ["Si", 0.8333, 0.6667, 0.2037], ["Si", 0.8333, 0.1667, 0.2037], ["C", 0.1667, 0.6667, 0.2165], ["C", 0.3333, 0.0, 0.2165], ["C", 0.1667, 0.1667, 0.2165], ["C", 0.3333, 0.5, 0.2165], ["C", 0.5, 0.8333, 0.2165], ["C", 0.5, 0.3333, 0.2165], ["C", 0.6667, 0.6667, 0.2165], ["C", 0.8333, 0.0, 0.2165], ["C", 0.6667, 0.1667, 0.2165], ["C", 0.8333, 0.5, 0.2165], ["C", 0.0, 0.8333, 0.2165], ["C", 0.0, 0.3333, 0.2165], ["H", 0.1667, 0.6667, 0.2381], ["H", 0.3333, 0.0, 0.2381], ["H", 0.1667, 0.1667, 0.2381], ["H", 0.3333, 0.5, 0.2381], ["H", 0.5, 0.8333, 0.2381], ["H", 0.5, 0.3333, 0.2381], ["H", 0.6667, 0.6667, 0.2381], ["H", 0.8333, 0.0, 0.2381], ["H", 0.6667, 0.1667, 0.2381], ["H", 0.8333, 0.5, 0.2381], ["H", 0.0, 0.8333, 0.2381], ["H", 0.0, 0.3333, 0.2381], ["O", 0.4458, 0.1347, 0.9087], ["Sr", 0.8588, 0.5153, 0.6229], ["O", 0.8361, 0.3773, 0.7671], ["O", 0.208, 0.5817, 0.9189], ["Sr", 0.4769, 0.6513, 0.6208], ["O", 0.5953, 0.4192, 0.7934], ["O", 0.7207, 0.0915, 0.7085], ["O", 0.071, 0.5201, 0.6483], ["O", 0.4721, 0.9848, 0.5874], ["O", 0.0038, 0.9954, 0.9644], ["O", 0.6739, 0.3315, 0.5893], ["O", 0.8655, 0.4093, 0.9045], ["O", 0.4717, 0.8103, 0.7673], ["Sr", 0.0266, 0.1703, 0.8071], ["Sr", 0.1871, 0.7549, 0.6757], ["Sr", 0.3486, 0.506, 0.8715], ["O", 0.6836, 0.2748, 0.6476], ["O", 0.4699, 0.5035, 0.9664], ["Sr", 0.0054, 0.175, 0.9356], ["O", 0.4042, 0.8286, 0.6473], ["O", 0.324, 0.1591, 0.5896], ["Sr", 0.9513, 0.2454, 0.7414], ["O", 0.5015, 0.4989, 0.5882], ["O", 0.8749, 0.1982, 0.5875], ["Sr", 0.6137, 0.8879, 0.6734], ["O", 0.7633, 0.0078, 0.9113], ["Sr", 0.6988, 0.5704, 0.8376], ["O", 0.5765, 0.1065, 0.8588], ["O", 0.0886, 0.5012, 0.7129], ["O", 0.8513, 0.1958, 0.9668], ["O", 0.007, 0.8131, 0.9072], ["Sr", 0.8955, 0.3316, 0.6775], ["Ta", 0.2665, 0.1663, 0.7123], ["Sr", 0.6963, 0.1922, 0.9322], ["Sr", 0.2498, 0.8197, 0.6111], ["O", 0.8626, 0.0563, 0.8451], ["O", 0.1902, 0.9483, 0.7146], ["Sr", 0.1058, 0.3968, 0.6109], ["Ta", 0.4497, 0.1657, 0.8716], ["Sr", 0.8455, 0.8453, 0.6195], ["O", 0.5013, 0.017, 0.9657], ["O", 0.6766, 0.7076, 0.6566], ["O", 0.8168, 0.7583, 0.7241], ["Sr", 0.2981, 0.5865, 0.7437], ["Sr", 0.3572, 0.9517, 0.7558], ["O", 0.1667, 0.366, 0.9669], ["Sr", 0.9486, 0.9099, 0.6839], ["Sr", 0.3527, 0.3188, 0.7724], ["O", 0.8307, 0.6557, 0.9664], ["Sr", 0.5786, 0.2052, 0.6942], ["O", 0.1204, 0.7539, 0.7744], ["Ta", 0.6888, 0.3116, 0.7929], ["O", 0.8003, 0.3759, 0.824], ["O", 0.0142, 0.5288, 0.587], ["Sr", 0.0045, 0.9216, 0.7555], ["O", 0.2989, 0.393, 0.6366], ["O", 0.3318, 0.6598, 0.9676], ["Sr", 0.8697, 0.2801, 0.8636], ["O", 0.8431, 0.671, 0.5884], ["Sr", 0.6676, 0.8792, 0.7365], ["O", 0.339, 0.1842, 0.9656], ["O", 0.1522, 0.3878, 0.7782], ["Sr", 0.9753, 0.5639, 0.9456], ["Sr", 0.9272, 0.5826, 0.734], ["O", 0.3342, 0.1967, 0.677], ["O", 0.5661, 0.6959, 0.8459], ["O", 0.5582, 0.113, 0.7917], ["Sr", 0.0644, 0.5299, 0.8035], ["O", 0.4696, 0.6943, 0.7053], ["Sr", 0.7941, 0.7942, 0.9341], ["O", 0.9088, 0.0635, 0.6503], ["O", 0.7611, 0.4429, 0.7007], ["O", 0.6627, 0.8436, 0.5892], ["O", 0.6625, 0.8397, 0.9668], ["O", 0.0668, 0.1144, 0.719], ["Sr", 0.1533, 0.12, 0.6318], ["O", 0.1161, 0.4798, 0.8501], ["Sr", 0.1837, 0.9013, 0.8156], ["Sr", 0.0488, 0.6311, 0.8805], ["O", 0.4183, 0.1881, 0.7362], ["O", 0.2623, 0.052, 0.858], ["O", 0.3111, 0.6488, 0.5874], ["O", 0.4861, 0.6228, 0.9177], ["O", 0.181, 0.0849, 0.7899], ["Sr", 0.6753, 0.0983, 0.6164], ["O", 0.509, 0.3609, 0.8664], ["O", 0.3251, 0.37, 0.7222], ["O", 0.0776, 0.8564, 0.6458], ["O", 0.6845, 0.3513, 0.9654], ["Sr", 0.4957, 0.3271, 0.6211], ["O", 0.1554, 0.7992, 0.9671], ["O", 0.0198, 0.0138, 0.5883], ["O", 0.97, 0.7405, 0.842], ["Sr", 0.4989, 0.847, 0.937], ["Sr", 0.6216, 0.5673, 0.6982], ["Sr", 0.269, 0.4796, 0.6803], ["O", 0.8454, 0.0243, 0.7737], ["Sr", 0.9979, 0.9388, 0.8684], ["O", 0.2596, 0.3423, 0.9169], ["Sr", 0.6464, 0.9165, 0.8699], ["Sr", 0.2108, 0.9825, 0.937], ["Ta", 0.3107, 0.51, 0.9387], ["Sr", 0.5111, 0.3651, 0.9348], ["Sr", 0.6336, 0.925, 0.8034]]}, "structure_after_r2scan": {"lattice_angstrom": [[9.228, 5.328, 0.0], [-9.228, 5.328, 0.0], [0.0, 0.0, 49.436]], "sites_fractional": [["Si", 0.9999, 0.5054, 0.5552], ["Si", 0.1657, 0.8346, 0.5457], ["Si", 0.0002, 0.0015, 0.5564], ["Si", 0.1689, 0.3333, 0.546], ["Si", 0.3336, 0.6639, 0.5551], ["Si", 0.3334, 0.1656, 0.5568], ["Si", 0.5042, 0.4967, 0.5558], ["Si", 0.665, 0.8326, 0.5568], ["Si", 0.4966, 0.9949, 0.5551], ["Si", 0.6687, 0.3304, 0.5565], ["Si", 0.8318, 0.6616, 0.5559], ["Si", 0.8386, 0.1678, 0.556], ["C", 0.1683, 0.6676, 0.5413], ["C", 0.3335, 0.0018, 0.5412], ["C", 0.1674, 0.165, 0.5419], ["C", 0.337, 0.5001, 0.5415], ["C", 0.4987, 0.8301, 0.5421], ["C", 0.5005, 0.3294, 0.5426], ["C", 0.6675, 0.6666, 0.5427], ["C", 0.834, 0.9992, 0.5428], ["C", 0.6676, 0.1633, 0.5429], ["C", 0.8328, 0.4978, 0.5418], ["C", 0.9976, 0.8332, 0.542], ["C", 0.0025, 0.3375, 0.5417], ["Si", 0.167, 0.6666, 0.5027], ["Si", 0.3347, 0.0015, 0.5028], ["Si", 0.1669, 0.1659, 0.503], ["Si", 0.3355, 0.501, 0.5028], ["Si", 0.5005, 0.8329, 0.5041], ["Si", 0.5006, 0.3327, 0.5044], ["Si", 0.6669, 0.6663, 0.5045], ["Si", 0.8325, 0.9993, 0.5045], ["Si", 0.6668, 0.1654, 0.5045], ["Si", 0.8322, 0.4991, 0.504], ["Si", 0.9978, 0.8329, 0.5031], ["Si", 0.9989, 0.3337, 0.5029], ["C", 0.1667, 0.5, 0.4908], ["C", 0.3333, 0.8333, 0.4908], ["C", 0.1667, 1.0, 0.4908], ["C", 0.3333, 0.3333, 0.4908], ["C", 0.5, 0.6667, 0.4908], ["C", 0.5, 0.1667, 0.4908], ["C", 0.6667, 0.5, 0.4908], ["C", 0.8333, 0.8333, 0.4908], ["C", 0.6667, 1.0, 0.4908], ["C", 0.8333, 0.3333, 0.4908], ["C", 0.0, 0.6667, 0.4908], ["C", 0.0, 0.1667, 0.4908], ["Si", 0.1667, 0.5, 0.4525], ["Si", 0.3333, 0.8333, 0.4525], ["Si", 0.1667, 1.0, 0.4525], ["Si", 0.3333, 0.3333, 0.4525], ["Si", 0.5, 0.6667, 0.4525], ["Si", 0.5, 0.1667, 0.4525], ["Si", 0.6667, 0.5, 0.4525], ["Si", 0.8333, 0.8333, 0.4525], ["Si", 0.6667, 1.0, 0.4525], ["Si", 0.8333, 0.3333, 0.4525], ["Si", 0.0, 0.6667, 0.4525], ["Si", 0.0, 0.1667, 0.4525], ["C", 0.1667, 0.6667, 0.4397], ["C", 0.3333, 0.0, 0.4397], ["C", 0.1667, 0.1667, 0.4397], ["C", 0.3333, 0.5, 0.4397], ["C", 0.5, 0.8333, 0.4397], ["C", 0.5, 0.3333, 0.4397], ["C", 0.6667, 0.6667, 0.4397], ["C", 0.8333, 0.0, 0.4397], ["C", 0.6667, 0.1667, 0.4397], ["C", 0.8333, 0.5, 0.4397], ["C", 0.0, 0.8333, 0.4397], ["C", 0.0, 0.3333, 0.4397], ["Si", 0.1667, 0.6667, 0.4015], ["Si", 0.3333, 0.0, 0.4015], ["Si", 0.1667, 0.1667, 0.4015], ["Si", 0.3333, 0.5, 0.4015], ["Si", 0.5, 0.8333, 0.4015], ["Si", 0.5, 0.3333, 0.4015], ["Si", 0.6667, 0.6667, 0.4015], ["Si", 0.8333, 0.0, 0.4015], ["Si", 0.6667, 0.1667, 0.4015], ["Si", 0.8333, 0.5, 0.4015], ["Si", 0.0, 0.8333, 0.4015], ["Si", 0.0, 0.3333, 0.4015], ["C", 1.0, 0.5, 0.3889], ["C", 0.1667, 0.8333, 0.3889], ["C", 0.0, 0.0, 0.3889], ["C", 0.1667, 0.3333, 0.3889], ["C", 0.3333, 0.6667, 0.3889], ["C", 0.3333, 0.1667, 0.3889], ["C", 0.5, 0.5, 0.3889], ["C", 0.6667, 0.8333, 0.3889], ["C", 0.5, 1.0, 0.3889], ["C", 0.6667, 0.3333, 0.3889], ["C", 0.8333, 0.6667, 0.3889], ["C", 0.8333, 0.1667, 0.3889], ["Si", 1.0, 0.5, 0.3506], ["Si", 0.1667, 0.8333, 0.3506], ["Si", 0.0, 0.0, 0.3506], ["Si", 0.1667, 0.3333, 0.3506], ["Si", 0.3333, 0.6667, 0.3506], ["Si", 0.3333, 0.1667, 0.3506], ["Si", 0.5, 0.5, 0.3506], ["Si", 0.6667, 0.8333, 0.3506], ["Si", 0.5, 1.0, 0.3506], ["Si", 0.6667, 0.3333, 0.3506], ["Si", 0.8333, 0.6667, 0.3506], ["Si", 0.8333, 0.1667, 0.3506], ["C", 0.1667, 0.6667, 0.3379], ["C", 0.3333, 0.0, 0.3379], ["C", 0.1667, 0.1667, 0.3379], ["C", 0.3333, 0.5, 0.3379], ["C", 0.5, 0.8333, 0.3379], ["C", 0.5, 0.3333, 0.3379], ["C", 0.6667, 0.6667, 0.3379], ["C", 0.8333, 0.0, 0.3379], ["C", 0.6667, 0.1667, 0.3379], ["C", 0.8333, 0.5, 0.3379], ["C", 0.0, 0.8333, 0.3379], ["C", 0.0, 0.3333, 0.3379], ["H", 0.1667, 0.6667, 0.3162], ["H", 0.3333, 0.0, 0.3162], ["H", 0.1667, 0.1667, 0.3162], ["H", 0.3333, 0.5, 0.3162], ["H", 0.5, 0.8333, 0.3162], ["H", 0.5, 0.3333, 0.3162], ["H", 0.6667, 0.6667, 0.3162], ["H", 0.8333, 0.0, 0.3162], ["H", 0.6667, 0.1667, 0.3162], ["H", 0.8333, 0.5, 0.3162], ["H", 0.0, 0.8333, 0.3162], ["H", 0.0, 0.3333, 0.3162], ["Si", 0.0004, 0.4997, 0.0091], ["Si", 0.1666, 0.8298, 0.9993], ["Si", 0.9975, 0.9991, 0.9979], ["Si", 0.1705, 0.3391, 0.9999], ["Si", 0.3357, 0.665, 0.0014], ["Si", 0.3298, 0.1654, 0.9985], ["Si", 0.498, 0.5017, 0.9983], ["Si", 0.6613, 0.8384, 0.9986], ["Si", 0.4997, 0.0055, 0.9996], ["Si", 0.6689, 0.3331, 0.998], ["Si", 0.8324, 0.67, 0.9992], ["Si", 0.8345, 0.1686, 0.9996], ["C", 0.1685, 0.6662, 0.0136], ["C", 0.3304, 0.9997, 0.0123], ["C", 0.1641, 0.168, 0.0115], ["C", 0.3351, 0.5002, 0.0136], ["C", 0.4968, 0.8361, 0.013], ["C", 0.501, 0.3344, 0.0108], ["C", 0.6646, 0.6691, 0.0114], ["C", 0.8328, 0.0008, 0.0119], ["C", 0.6688, 0.1696, 0.0125], ["C", 0.8329, 0.5014, 0.0125], ["C", 0.0009, 0.8343, 0.0118], ["C", 0.0017, 0.3334, 0.0135], ["Si", 0.1679, 0.6676, 0.0521], ["Si", 0.3324, 0.0002, 0.0503], ["Si", 0.1663, 0.1666, 0.0501], ["Si", 0.3345, 0.4997, 0.0511], ["Si", 0.5, 0.834, 0.0507], ["Si", 0.4999, 0.3331, 0.0498], ["Si", 0.666, 0.6676, 0.05], ["Si", 0.8328, 0.9995, 0.0501], ["Si", 0.6664, 0.1666, 0.0505], ["Si", 0.8321, 0.4999, 0.0516], ["Si", 0.0003, 0.8346, 0.0502], ["Si", 0.0003, 0.3322, 0.0519], ["C", 0.1667, 0.5, 0.0636], ["C", 0.3333, 0.8333, 0.0636], ["C", 0.1667, 1.0, 0.0636], ["C", 0.3333, 0.3333, 0.0636], ["C", 0.5, 0.6667, 0.0636], ["C", 0.5, 0.1667, 0.0636], ["C", 0.6667, 0.5, 0.0636], ["C", 0.8333, 0.8333, 0.0636], ["C", 0.6667, 1.0, 0.0636], ["C", 0.8333, 0.3333, 0.0636], ["C", 0.0, 0.6667, 0.0636], ["C", 0.0, 0.1667, 0.0636], ["Si", 0.1667, 0.5, 0.1019], ["Si", 0.3333, 0.8333, 0.1019], ["Si", 0.1667, 1.0, 0.1019], ["Si", 0.3333, 0.3333, 0.1019], ["Si", 0.5, 0.6667, 0.1019], ["Si", 0.5, 0.1667, 0.1019], ["Si", 0.6667, 0.5, 0.1019], ["Si", 0.8333, 0.8333, 0.1019], ["Si", 0.6667, 1.0, 0.1019], ["Si", 0.8333, 0.3333, 0.1019], ["Si", 0.0, 0.6667, 0.1019], ["Si", 0.0, 0.1667, 0.1019], ["C", 0.1667, 0.6667, 0.1146], ["C", 0.3333, 0.0, 0.1146], ["C", 0.1667, 0.1667, 0.1146], ["C", 0.3333, 0.5, 0.1146], ["C", 0.5, 0.8333, 0.1146], ["C", 0.5, 0.3333, 0.1146], ["C", 0.6667, 0.6667, 0.1146], ["C", 0.8333, 0.0, 0.1146], ["C", 0.6667, 0.1667, 0.1146], ["C", 0.8333, 0.5, 0.1146], ["C", 0.0, 0.8333, 0.1146], ["C", 0.0, 0.3333, 0.1146], ["Si", 0.1667, 0.6667, 0.1528], ["Si", 0.3333, 0.0, 0.1528], ["Si", 0.1667, 0.1667, 0.1528], ["Si", 0.3333, 0.5, 0.1528], ["Si", 0.5, 0.8333, 0.1528], ["Si", 0.5, 0.3333, 0.1528], ["Si", 0.6667, 0.6667, 0.1528], ["Si", 0.8333, 0.0, 0.1528], ["Si", 0.6667, 0.1667, 0.1528], ["Si", 0.8333, 0.5, 0.1528], ["Si", 0.0, 0.8333, 0.1528], ["Si", 0.0, 0.3333, 0.1528], ["C", 1.0, 0.5, 0.1654], ["C", 0.1667, 0.8333, 0.1654], ["C", 0.0, 0.0, 0.1654], ["C", 0.1667, 0.3333, 0.1654], ["C", 0.3333, 0.6667, 0.1654], ["C", 0.3333, 0.1667, 0.1654], ["C", 0.5, 0.5, 0.1654], ["C", 0.6667, 0.8333, 0.1654], ["C", 0.5, 1.0, 0.1654], ["C", 0.6667, 0.3333, 0.1654], ["C", 0.8333, 0.6667, 0.1654], ["C", 0.8333, 0.1667, 0.1654], ["Si", 1.0, 0.5, 0.2037], ["Si", 0.1667, 0.8333, 0.2037], ["Si", 0.0, 0.0, 0.2037], ["Si", 0.1667, 0.3333, 0.2037], ["Si", 0.3333, 0.6667, 0.2037], ["Si", 0.3333, 0.1667, 0.2037], ["Si", 0.5, 0.5, 0.2037], ["Si", 0.6667, 0.8333, 0.2037], ["Si", 0.5, 1.0, 0.2037], ["Si", 0.6667, 0.3333, 0.2037], ["Si", 0.8333, 0.6667, 0.2037], ["Si", 0.8333, 0.1667, 0.2037], ["C", 0.1667, 0.6667, 0.2165], ["C", 0.3333, 0.0, 0.2165], ["C", 0.1667, 0.1667, 0.2165], ["C", 0.3333, 0.5, 0.2165], ["C", 0.5, 0.8333, 0.2165], ["C", 0.5, 0.3333, 0.2165], ["C", 0.6667, 0.6667, 0.2165], ["C", 0.8333, 0.0, 0.2165], ["C", 0.6667, 0.1667, 0.2165], ["C", 0.8333, 0.5, 0.2165], ["C", 0.0, 0.8333, 0.2165], ["C", 0.0, 0.3333, 0.2165], ["H", 0.1667, 0.6667, 0.2381], ["H", 0.3333, 0.0, 0.2381], ["H", 0.1667, 0.1667, 0.2381], ["H", 0.3333, 0.5, 0.2381], ["H", 0.5, 0.8333, 0.2381], ["H", 0.5, 0.3333, 0.2381], ["H", 0.6667, 0.6667, 0.2381], ["H", 0.8333, 0.0, 0.2381], ["H", 0.6667, 0.1667, 0.2381], ["H", 0.8333, 0.5, 0.2381], ["H", 0.0, 0.8333, 0.2381], ["H", 0.0, 0.3333, 0.2381], ["O", 0.4163, 0.0721, 0.9116], ["Sr", 0.8592, 0.5053, 0.6228], ["O", 0.8158, 0.303, 0.7696], ["O", 0.1974, 0.5653, 0.9209], ["Sr", 0.4677, 0.6293, 0.6211], ["O", 0.5758, 0.3444, 0.7957], ["O", 0.6928, 0.0285, 0.7093], ["O", 0.0603, 0.4842, 0.65], ["O", 0.4681, 0.9806, 0.5871], ["O", 0.993, 0.9921, 0.9646], ["O", 0.6752, 0.3296, 0.589], ["O", 0.8562, 0.361, 0.9049], ["O", 0.4478, 0.7338, 0.7683], ["Sr", 0.9996, 0.0905, 0.8068], ["Sr", 0.1851, 0.7245, 0.6743], ["Sr", 0.3353, 0.4502, 0.8701], ["O", 0.6698, 0.2465, 0.6478], ["O", 0.4781, 0.4998, 0.9648], ["Sr", 0.0139, 0.1835, 0.9353], ["O", 0.4071, 0.8174, 0.6467], ["O", 0.3191, 0.1491, 0.5892], ["Sr", 0.9243, 0.1727, 0.7412], ["O", 0.497, 0.4896, 0.588], ["O", 0.8684, 0.1907, 0.588], ["Sr", 0.6003, 0.84, 0.6744], ["O", 0.8021, 0.0089, 0.9068], ["Sr", 0.6804, 0.4977, 0.8387], ["O", 0.5486, 0.0288, 0.8639], ["O", 0.056, 0.4164, 0.7157], ["O", 0.8588, 0.1933, 0.9675], ["O", 0.9751, 0.75, 0.9095], ["Sr", 0.8771, 0.2885, 0.677], ["Ta", 0.2446, 0.1012, 0.7133], ["Sr", 0.696, 0.1632, 0.9343], ["Sr", 0.2484, 0.807, 0.61], ["O", 0.8298, 0.9761, 0.8438], ["O", 0.171, 0.8819, 0.7138], ["Sr", 0.1011, 0.3792, 0.6104], ["Ta", 0.424, 0.0951, 0.8741], ["Sr", 0.8388, 0.83, 0.6185], ["O", 0.5039, 0.0222, 0.9673], ["O", 0.6776, 0.6715, 0.6559], ["O", 0.7931, 0.6993, 0.7231], ["Sr", 0.2734, 0.5107, 0.745], ["Sr", 0.3368, 0.8794, 0.7569], ["O", 0.1758, 0.3631, 0.9669], ["Sr", 0.9312, 0.8543, 0.683], ["Sr", 0.3339, 0.2447, 0.7737], ["O", 0.8305, 0.6593, 0.9668], ["Sr", 0.5559, 0.1475, 0.6935], ["O", 0.0988, 0.6784, 0.7755], ["Ta", 0.6671, 0.2342, 0.7952], ["O", 0.7783, 0.2965, 0.8263], ["O", 0.0174, 0.523, 0.5875], ["Sr", 0.9827, 0.8495, 0.7551], ["O", 0.2923, 0.3663, 0.6369], ["O", 0.3311, 0.6502, 0.9685], ["Sr", 0.8501, 0.201, 0.8669], ["O", 0.8436, 0.663, 0.5881], ["Sr", 0.6421, 0.8106, 0.7373], ["O", 0.3202, 0.1605, 0.9658], ["O", 0.131, 0.3129, 0.7796], ["Sr", 0.9523, 0.5573, 0.9438], ["Sr", 0.9051, 0.5088, 0.736], ["O", 0.3064, 0.1374, 0.6775], ["O", 0.5526, 0.633, 0.8462], ["O", 0.5366, 0.0357, 0.794], ["Sr", 0.0402, 0.451, 0.8047], ["O", 0.4419, 0.6319, 0.7037], ["Sr", 0.765, 0.7842, 0.9362], ["O", 0.9069, 0.0321, 0.6525], ["O", 0.7364, 0.3813, 0.703], ["O", 0.6576, 0.8356, 0.5896], ["O", 0.6445, 0.8477, 0.9664], ["O", 0.047, 0.0464, 0.7208], ["Sr", 0.1494, 0.0937, 0.6324], ["O", 0.1014, 0.4133, 0.8519], ["Sr", 0.1596, 0.8268, 0.8168], ["Sr", 0.0349, 0.5664, 0.8809], ["O", 0.3933, 0.1161, 0.7372], ["O", 0.2369, 0.9774, 0.8607], ["O", 0.3126, 0.6408, 0.5874], ["O", 0.4844, 0.6466, 0.9165], ["O", 0.1591, 0.0082, 0.7904], ["Sr", 0.6654, 0.0719, 0.6165], ["O", 0.4851, 0.2898, 0.8674], ["O", 0.3064, 0.3043, 0.7237], ["O", 0.0652, 0.8151, 0.6442], ["O", 0.688, 0.3453, 0.9651], ["Sr", 0.4951, 0.3128, 0.6197], ["O", 0.166, 0.7992, 0.9669], ["O", 0.0147, 0.0071, 0.5885], ["O", 0.9473, 0.6686, 0.843], ["Sr", 0.4307, 0.8375, 0.9381], ["Sr", 0.6066, 0.5127, 0.6963], ["Sr", 0.2414, 0.4131, 0.6819], ["O", 0.8217, 0.944, 0.7738], ["Sr", 0.9661, 0.8655, 0.8691], ["O", 0.2789, 0.3433, 0.9174], ["Sr", 0.6234, 0.8438, 0.8747], ["Sr", 0.1668, 0.9597, 0.937], ["Ta", 0.3202, 0.5103, 0.9389], ["Sr", 0.493, 0.3223, 0.9366], ["Sr", 0.6149, 0.843, 0.8059]]}, "definitions": "The barrier for holes is the channel's valence edge less the insulator's, and that for electrons is the insulator's conduction edge less the channel's. By our own rule, the glass's valence edge passes over one filled level for every 20 anions, which in oxides usually puts it 0.2 to 0.7 eV under the highest, and with nitrogen can put it further. Its conduction edge passes over up to as many empty levels that are spread over fewer than ten atoms.", "run_times": ["r²SCAN and HSE06 on the channel's crystal (8 atoms): 8 s on 16 vCPUs (Intel Xeon).", "melt, quench and vibrations of the glass with PET-MAD, 6 runs (96 atoms): 1,428 to 1,767 s each on 4 vCPUs (AMD EPYC).", "r²SCAN relaxation of the glass in the DFT code, 6 runs (96 atoms): 435 to 819 s each on 16 vCPUs (Intel Xeon).", "levels of the glass in the DFT code, once with HSE06 and twice with dielectric-dependent PBE0, 6 runs (96 atoms): 365 to 717 s each on 16 vCPUs (Intel Xeon).", "melt and quench of the insulator on the channel with PET-MAD, 10 runs (272 atoms): 841 to 1,869 s each on 16 vCPUs (AMD EPYC, Intel Xeon).", "r²SCAN relaxation of the stack in the DFT code, 10 runs (368 atoms): 264 to 881 s each on 16 vCPUs (Intel Xeon)."]}